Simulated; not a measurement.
{"reaction": "[RuO₂F(OH)(H₂O)] + H₂O + 2 H⁺ + 2 e⁻ ⇌ [RuF(OH)₃(H₂O)₂]", "what": "Reduction of Ru(VI) with 1 × fluoride, at a net charge of 0, to Ru(IV), with a proton for each electron", "ligand": {"name": "fluoride", "as_a_neutral_molecule": "HF", "SMILES_without_its_movable_protons,_and_with_its_donors_numbered": "[F-:1]"}, "about": "An equilibrium in water at 25 °C and infinite dilution, of the sort that decides what wet etches, cleans and polishes dissolve and keep in solution. A complex here has one central atom, and is given in its lowest form found, with whatever number of bound waters that has. Ions and ligands are crossed to fill series, so many of these species would really precipitate, polymerise or react further, or form too slowly to be seen, and none of that is considered.", "series": ["Reduction of M(VI) with 1 × fluoride, at a net charge of 0, to M(IV), with a proton for each electron", "Reduction of Ru(VI) with 1 × L, at a net charge of 0, to Ru(IV), with a proton for each electron", "Reduction of Ru(VI) with n × fluoride, at a net charge of 0, to Ru(IV), with a proton for each electron", "Reduction of Ru(VI) with 1 × fluoride, at a net charge of q, to Ru(IV), with a proton for each electron"], "method": {"solvent": "There are two models of the water, both inside a continuum. The fuller one gives each solute 12 explicit outer waters, beyond any that are bound to its centre. The other has no outer waters. The continuum has no hydrogen bonds, and hydrates small or highly charged ions too weakly, so without outer waters a reaction that neutralises charge is often too favourable by many powers of ten.", "structures": "The learned potential OrbMol-v2, with a cheap continuum and corrections from DFT, searched the number of bound waters, the donors, the protons' places, the shape and the conformation. The lowest forms were then relaxed in B3LYP-D4 by PySCF, in C-PCM water with SMD's radii, with def2-SVP on H to F, def2-TZVP on heavier atoms (less the main groups' f functions), and diffuse functions on N, chalcogens and halogens. They were ranked by their free energy in ωB97M-V, the main method, less 8 kJ/mol for each bound water, which is our estimate of its gain from outer waters. The lowest was given outer waters, as were any close second and any likely form with one or two more bound waters, which may last only among outer ones. The lowest of those was then taken, by that method and the potential's vibrations, or by DFT's own where those were in doubt. It's used in every method. The model with no outer waters uses the form from which that cluster was begun, which needn't be its own lowest. Except under its clusters, a species is described below as it is with no outer waters.", "outer_waters": "The learned potential searched about 250 arrangements of the outer waters on that form, and B3LYP-D4 relaxed the whole of the likeliest cluster in which the solute keeps its protons and ligands. Its vibrations are from one-sided differences of DFT's forces, less the potential's estimate of their anharmonic error. A solute X has the chemical potential of X(H₂O)₁₂, less that of (H₂O)₁₂ at a twelfth of the liquid's concentration. One minimum so stands for the liquid's many arrangements. Bound waters may come off as it relaxes, which leaves more than 12 outer ones, and those further ones are subtracted at water's own chemical potential. The solute's conformation isn't searched again among the waters, so it may keep an inner hydrogen bond that they would really open. A free ligand, or an ion with only water's ligands, usually has the mean of two or three independent searches. Any CCSD(T) value with outer waters is ωB97M-V's, plus what CCSD(T) changes in the reaction without them, in which each proton is for this counted as H₃O⁺ less H₂O. There is none if a species has another form among the waters.", "free_energies": "All methods share the terms for nuclear motion: a rigid rotor with B3LYP-D4's unscaled harmonic vibrations, from differences of its forces, with Grimme's free-rotor entropy for modes under about 100 cm⁻¹. Small imaginary wavenumbers, which waters' nearly free turns often give, count as real. The terms include the spin's multiplicity and the symmetry number, which for a complex and its clusters is that of its donors on the nearest ideal polyhedron, halved if it's chiral and its ligand isn't. A linear complex has the whole molecule's, if that is larger. Other forms, conformers and orbital degeneracy aren't counted. Solutes are at 1 mol/L, and water is the pure liquid.", "stand_ins": "So it searched again, with a closed-shell element standing in for the centre, for the outer waters of [RuO₂F(OH)(H₂O)]. DFT relaxed both results with the real element, and the second was taken if it was clearly lower or a new form.", "energies": "Final energies are single points by PySCF, in the def2-TZVPD basis with density fitting, in SMD's continuum of water at 25 °C, with SMD18's radii for Br and I and at least 2 Å for each metal. Elements past Kr have def2's scalar-relativistic core potentials, and there is no other relativity, no spin–orbit coupling and no counterpoise correction. The second continuum is C-PCM, with 1.2 times the van der Waals radii (1.32 Å for H, and at least 2.4 Å for metals) and no surface tensions. The values in a vacuum are on the same structures. There most ions with two or more negative charges don't bind their last electrons, which only the basis holds in. Open shells are unrestricted. Several fillings of the centre's open shell were tried where its levels lie close. ", "water": "With outer waters, a water molecule's chemical potential is the step from (H₂O)₁₂ to (H₂O)₁₃, by the means of about 16 searches of each. Without them, it's that of one molecule in the continuum, at 55.34 mol/L.", "electrons": "The electron is at the standard hydrogen electrode, with H₂ gas at 1 bar calculated in the same method.", "properties": "Charges, spins and Wiberg's bond orders are of ωB97M-V's orbitals in SMD, in intrinsic atomic orbitals that are built on the free atoms' Hartree–Fock orbitals. The frontier levels are that calculation's too, where the lowest empty one is often a diffuse state, and the dipole is about the centre of mass.", "tests": "Of 464 species that were searched again with twice the starts, 13 came out over 14 kJ/mol lower with outer waters, which is 2.5 powers of ten in a constant, and 13 as much higher. The largest fall was 25 kJ/mol. Of 925 searches of outer waters on ions that had several, 1 ended over 25 kJ/mol above their middle one, or the lower of two. Such a stray is left out, but wouldn't be noticed in a complex with a ligand, which nearly always has only one. In 189 reactions with no outer waters, ωB97M-V/def2-QZVPPD was 2.9 kJ/mol from the main method on average (4.2% of their free energies' mean size). In 189 reactions with no outer waters, ωB97M-V by Psi4 was 0.9 kJ/mol from the main method on average (1.3% of their free energies' mean size).", "runs": "The runs below include those on rival forms, whose warnings needn't apply to the forms that are used."}, "results": [{"model": "with 12 outer waters", "equation": "[RuO₂F(OH)(H₂O)] + H₂O + 2 H⁺ + 2 e⁻ ⇌ [RuF(OH)₃(H₂O)₂]", "known_error": "Against 76 potentials that were measured, or follow from measured constants, ωB97M-V's values with 12 outer waters were 0.20 V off on average (34% of their mean size), with a mean error of +0.12. The other methods' average misses were: PBE0-D3(BJ) 0.19, r²SCAN-D4 0.31, CCSD(T) 0.08 (on 12). Between like-charged cases that differ only in the ion or the ligand, the 104 changes were off by 35% of their measured mean size, and 96% of the 83 of 0.2 V or more had the right sign. Within one oxidation state, the 46 changes were off by 14% of their measured mean size, and 100% of the 35 of 0.2 V or more had the right sign. The check of ωB97M-V, whose marks were 0.3 V, 50% and 85%, was passed. For the 4 with this case's charges, the mean error was +0.08. Too few have this ion or this ligand to give an error for those.", "scatter": "Independent searches of one solute's outer waters scatter by about 6 kJ/mol, which here is a standard deviation of about 0.04 in the value.", "standard potential against the hydrogen electrode, in V": {"ωB97M-V": 1.52, "PBE0-D3(BJ)": 1.22, "r²SCAN-D4": 0.92}, "agreement": "The 3 methods agree in sign, and span 0.60, or 39% of ωB97M-V's value. They share the structures and the model of the water, whose errors aren't in that spread."}, {"model": "with no outer waters", "equation": "[RuO₂F(OH)(H₂O)] + H₂O + 2 H⁺ + 2 e⁻ ⇌ [RuF(OH)₃(H₂O)₂]", "known_error": "Against 76 potentials that were measured, or follow from measured constants, ωB97M-V's values with no outer waters were 0.47 V off on average (83% of their mean size), with a mean error of +0.43. The other methods' average misses were: PBE0-D3(BJ) 0.36, r²SCAN-D4 0.27, LC-ωPBE-D3(BJ) 0.44, CCSD(T) 0.29 (on 12). Between like-charged cases that differ only in the ion or the ligand, the 104 changes were off by 29% of their measured mean size, and 99% of the 83 of 0.2 V or more had the right sign. Within one oxidation state, the 46 changes were off by 18% of their measured mean size, and 100% of the 35 of 0.2 V or more had the right sign. The check of ωB97M-V, whose marks were 0.3 V, 50% and 85%, was missed. For the 4 with this case's charges, the mean error was +0.25. Too few have this ion or this ligand to give an error for those.", "standard potential against the hydrogen electrode, in V": {"ωB97M-V": 1.37, "PBE0-D3(BJ)": 1.14, "r²SCAN-D4": 0.82, "LC-ωPBE-D3(BJ)": 1.34}, "agreement": "The 4 methods agree in sign, and span 0.55, or 40% of ωB97M-V's value. They share the structures and the model of the water, whose errors aren't in that spread.", "in_another_continuum": {"ωB97M-V in C-PCM": 1.34}}], "change_per_unit_of_pH_V": -0.059, "free_energy's_parts_kJ_per_mol, with H₂ as the reductant": {"ωB97M-V energy in a vacuum": -303.0, "ωB97M-V SMD solvation": -47.3, "B3LYP-D4 nuclear motion, with spin and symmetry": 85.1, "total with no outer waters": -265.3, "ωB97M-V change to the model with outer waters": -28.3, "total with 12 outer waters": -293.6}, "species": [{"species": "[RuO₂F(OH)(H₂O)]", "spin": "triplet", "spins_tried": ["triplet", "singlet"], "ωB97M-V_⟨S²⟩": 2.01, "coordination_number": 5, "shape": "trigonal bipyramidal", "opposite_each_other": ["F and H₂O"], "bonds_to_the_centre": [{"donor": "F", "B3LYP-D4_lengths_Å": [1.933], "ωB97M-V_bond_orders": [0.45]}, {"donor": "O", "B3LYP-D4_lengths_Å": [1.709, 1.71], "ωB97M-V_bond_orders": [1.5, 1.5]}, {"donor": "OH", "B3LYP-D4_lengths_Å": [1.867], "ωB97M-V_bond_orders": [0.7]}, {"donor": "H₂O", "B3LYP-D4_lengths_Å": [2.115], "ωB97M-V_bond_orders": [0.29]}], "ωB97M-V_charges_e": {"Ru": 1.85, "F": -0.62, "O, on average": -0.53, "H₂O": 0.22, "OH": -0.38}, "ωB97M-V_spin_on_the_centre": 0.94, "most_positive_proton": {"on": "O", "ωB97M-V_charge_e": 0.454, "B3LYP-D4_bond_length_Å": 0.975}, "ωB97M-V_levels_eV": {"highest filled": -10.351, "lowest empty": -2.096}, "ωB97M-V_dipole_D": 8.6, "ωB97M-V_SMD_solvation_energy_kJ_per_mol": -100.8, "B3LYP-D4_zero_point_energy_kJ_per_mol": 124.2, "symmetry_number": 1, "searched": {"relaxations by the learned potential": 264, "constitutions ranked by DFT": 10, "forms that DFT began to relax": 13}, "other_forms": [{"form": "[RuOF(OH)₃]", "spin": "singlet", "shape": "trigonal bipyramidal", "donors": {"F": 1, "OH": 3, "O": 1}, "free_energy_above_it_with_no_outer_waters_kJ_per_mol": {"ωB97M-V": -6.4, "PBE0-D3(BJ)": -0.8, "r²SCAN-D4": -6.7, "LC-ωPBE-D3(BJ)": 3.6}}, {"form": "[RuO₂F(OH)(H₂O)]", "spin": "singlet", "shape": "trigonal bipyramidal", "donors": {"F": 1, "OH": 1, "O": 2, "H₂O": 1}, "free_energy_above_it_with_no_outer_waters_kJ_per_mol": {"ωB97M-V": 4.4, "PBE0-D3(BJ)": 11.0, "r²SCAN-D4": 7.0, "LC-ωPBE-D3(BJ)": 16.6}}], "B3LYP-D4_harmonic_wavenumbers_cm⁻¹": "128 173 203 236 242 253 287 305 406 410 534 650 665 826 867 910 920 1601 3682 3697 3769", "B3LYP-D4_atoms_Å": "Ru 0.000 0.000 0.000; F -1.187 -1.495 0.298; O 1.418 -0.913 0.281; O -0.530 0.856 1.382; O 1.202 1.656 -0.532; O -0.790 0.181 -1.682; H 0.687 2.469 -0.693; H 1.725 1.504 -1.341; H -1.487 -0.491 -1.817", "forms_compared_with_outer_waters": {"about": "Each is from its own search, and as DFT left it. Their free energies are by ωB97M-V and the learned potential's vibrations, and are unsure by about 10 kJ/mol. ", "forms": [{"form": "[RuO₂F(OH)(H₂O)]", "spin": "triplet", "shape": "trigonal bipyramidal", "donors": {"F": 1, "O": 2, "H₂O": 1, "OH": 1}, "free_energy_kJ_per_mol": 0}, {"form": "[RuOF(OH)₃]", "spin": "singlet", "shape": "trigonal bipyramidal", "donors": {"F": 1, "OH": 3, "O": 1}, "free_energy_kJ_per_mol": 39}, {"form": "[RuOF(OH)₃(H₂O)]", "spin": "singlet", "shape": "octahedral", "donors": {"F": 1, "OH": 3, "O": 1, "H₂O": 1}, "free_energy_kJ_per_mol": 44}]}, "its_clusters_with_outer_waters": [{"hydrogen_bonds_given_to_the_outer_waters": 3, "hydrogen_bonds_taken_from_them": 3, "ωB97M-V_charge_on_them_e": 0.23, "B3LYP-D4_bonds_to_the_centre_Å": {"F": [1.97], "O": [1.71, 1.711], "OH": [1.864], "H₂O": [2.038]}, "ωB97M-V_chemical_potential_less_that_with_no_outer_waters_kJ_per_mol": -9.4}], "the_first_cluster's_B3LYP-D4_atoms_Å": "Ru 0.000 0.000 0.000; F -1.332 -1.452 -0.030; O 1.283 -1.106 0.229; O -0.633 0.640 1.456; O 1.332 1.539 -0.103; O -0.598 0.483 -1.699; H 0.976 2.500 -0.041; H 1.974 1.507 -0.884; H -1.366 -0.069 -2.081; O 0.428 4.692 -2.568; H 0.023 5.529 -2.840; H -0.146 3.967 -2.944; O 2.657 3.611 -3.702; H 3.366 4.227 -3.940; H 1.929 4.156 -3.311; O 0.703 4.006 0.078; H 1.609 4.314 0.333; H 0.573 4.327 -0.847; O 3.281 4.601 0.793; H 3.673 5.355 0.327; H 3.810 3.817 0.505; O 4.656 2.326 0.059; H 4.214 1.923 -0.719; H 5.573 2.474 -0.217; O 1.233 1.847 -5.261; H 1.287 1.945 -6.223; H 1.845 2.518 -4.875; O 1.473 -0.277 -3.509; H 1.389 0.339 -4.271; H 0.733 -0.028 -2.917; O -0.876 2.567 -3.554; H -0.237 2.286 -4.246; H -0.763 1.903 -2.841; O -2.491 -0.859 -2.892; H -2.136 -1.781 -2.790; H -2.413 -0.652 -3.836; O -1.297 -3.184 -2.177; H -0.421 -3.141 -2.630; H -1.174 -2.717 -1.326; O 3.063 1.455 -2.060; H 2.968 2.259 -2.628; H 2.671 0.724 -2.595; O 1.112 -2.993 -3.533; H 1.010 -3.323 -4.438; H 1.271 -2.022 -3.629"}, {"species": "[RuF(OH)₃(H₂O)₂]", "spin": "triplet", "spins_tried": ["triplet", "singlet"], "ωB97M-V_⟨S²⟩": 2.009, "coordination_number": 6, "shape": "octahedral", "opposite_each_other": ["F and OH", "H₂O and OH", "H₂O and OH"], "bonds_to_the_centre": [{"donor": "F", "B3LYP-D4_lengths_Å": [1.954], "ωB97M-V_bond_orders": [0.46]}, {"donor": "OH", "B3LYP-D4_lengths_Å": [1.916, 1.921, 1.925], "ωB97M-V_bond_orders": [0.71, 0.74, 0.72]}, {"donor": "H₂O", "B3LYP-D4_lengths_Å": [2.143, 2.169], "ωB97M-V_bond_orders": [0.25, 0.24]}], "ωB97M-V_charges_e": {"Ru": 1.7, "F": -0.66, "H₂O, on average": 0.17, "OH, on average": -0.46}, "ωB97M-V_spin_on_the_centre": 1.63, "most_positive_proton": {"on": "O", "ωB97M-V_charge_e": 0.444, "B3LYP-D4_bond_length_Å": 0.973}, "ωB97M-V_levels_eV": {"highest filled": -9.724, "lowest empty": -0.891}, "ωB97M-V_dipole_D": 10.07, "ωB97M-V_SMD_solvation_energy_kJ_per_mol": -178.9, "B3LYP-D4_zero_point_energy_kJ_per_mol": 243.9, "symmetry_number": 1, "searched": {"relaxations by the learned potential": 264, "constitutions ranked by DFT": 11, "forms that DFT began to relax": 15}, "other_forms": [{"form": "[RuF(OH)₃(H₂O)]", "spin": "singlet", "shape": "trigonal bipyramidal", "donors": {"F": 1, "OH": 3, "H₂O": 1}, "free_energy_above_it_with_no_outer_waters_kJ_per_mol": {"ωB97M-V": 2.2, "PBE0-D3(BJ)": 7.0, "r²SCAN-D4": 20.8, "LC-ωPBE-D3(BJ)": 12.6}}, {"form": "[RuF(OH)₃(H₂O)₂]", "spin": "singlet", "shape": "octahedral", "donors": {"F": 1, "OH": 3, "H₂O": 2}, "free_energy_above_it_with_no_outer_waters_kJ_per_mol": {"ωB97M-V": 30.3, "PBE0-D3(BJ)": 42.0, "r²SCAN-D4": 44.2, "LC-ωPBE-D3(BJ)": 47.2}}], "B3LYP-D4_harmonic_wavenumbers_cm⁻¹": "17i 89 128 154 178 195 199 213 230 241 250 279 350 355 363 394 478 511 562 565 593 630 715 749 827 972 1072 1586 1599 3723 3726 3733 3748 3758 3796 3800", "B3LYP-D4_atoms_Å": "Ru 0.000 0.000 0.000; F -0.577 -0.839 -1.667; O 1.759 0.550 -1.144; O -1.564 -0.616 0.939; O 0.872 0.719 1.548; O -0.937 1.633 -0.382; O 0.937 -1.869 0.467; H 0.551 -2.328 1.234; H -2.263 0.055 0.861; H 1.672 1.383 -1.640; H -0.359 2.278 -0.822; H 0.425 1.512 1.889; H 1.896 -1.834 0.628; H 2.552 0.659 -0.591", "its_clusters_with_outer_waters": [{"hydrogen_bonds_given_to_the_outer_waters": 5, "hydrogen_bonds_taken_from_them": 5, "ωB97M-V_charge_on_them_e": 0.08, "B3LYP-D4_bonds_to_the_centre_Å": {"F": [1.968], "OH": [1.917, 1.941, 1.945], "H₂O": [2.101, 2.11]}, "ωB97M-V_chemical_potential_less_that_with_no_outer_waters_kJ_per_mol": -28.6}], "the_first_cluster's_B3LYP-D4_atoms_Å": "Ru 0.000 0.000 0.000; F -0.567 -0.835 -1.689; O 1.883 0.247 -0.920; O -1.725 -0.357 0.824; O 0.717 0.762 1.606; O -0.627 1.739 -0.592; O 0.631 -1.905 0.622; H 0.161 -2.175 1.460; H -2.280 0.440 0.826; H 2.174 1.204 -0.964; H 0.106 2.278 -0.936; H 0.788 0.149 2.377; H 1.614 -1.896 0.790; H 2.561 -0.257 -0.397; O -0.150 1.555 5.284; H 0.402 2.160 5.802; H -0.409 2.068 4.482; O 5.183 -3.134 -0.034; H 5.950 -2.700 -0.440; H 5.557 -3.658 0.693; O 3.685 0.041 3.091; H 3.562 0.957 2.743; H 4.533 0.041 3.558; O 2.456 2.828 -0.850; H 2.726 2.831 0.102; H 3.224 3.154 -1.344; O -0.891 -2.107 2.808; H -0.250 -1.596 3.347; H -1.394 -1.426 2.305; O 1.607 4.359 3.272; H 1.773 4.360 4.227; H 0.750 3.876 3.161; O -0.585 2.777 2.857; H -0.139 2.051 2.351; H -1.336 3.039 2.275; O 3.231 -1.373 0.756; H 3.961 -1.990 0.508; H 3.493 -0.933 1.599; O 2.868 2.356 1.815; H 2.066 1.781 1.701; H 2.547 3.098 2.379; O 0.037 0.710 -3.853; H -0.183 0.153 -3.076; H 0.439 1.503 -3.467; O 1.105 -0.549 4.015; H 2.062 -0.386 3.870; H 0.762 0.210 4.545; O -2.445 3.126 0.846; H -1.800 2.659 0.251; H -2.563 4.006 0.457"}], "run_times": ["a search by a learned potential (OrbMol-v2, with a cheap continuum), with single points and forces by B3LYP-D4 in C-PCM water in PySCF, 4 runs (12 to 14 atoms): 120 to 217 s each on 8 vCPUs (AMD EPYC).", "relaxation of the likeliest forms by B3LYP-D4 in C-PCM water, in PySCF, 5 runs (12 to 14 atoms): 134 to 805 s each on 8 vCPUs (AMD EPYC, Intel Xeon).", "a search by a learned potential (OrbMol-v2, with a cheap continuum), with single points by B3LYP-D4 in C-PCM water in PySCF (3 atoms): 18 s on 8 vCPUs (AMD EPYC).", "relaxation of the likeliest forms by B3LYP-D4 in C-PCM water, in PySCF (3 atoms): 17 s on 4 vCPUs (AMD EPYC).", "vibrations by B3LYP-D4 in C-PCM water, in PySCF, 6 runs (2 to 11 atoms): 5 to 277 s each on 4 vCPUs (AMD EPYC, Intel Xeon).", "def2-TZVPD single points in PySCF, in four functionals in SMD water, and in ωB97M-V also in C-PCM and a vacuum, 17 runs (2 to 14 atoms): 5 to 411 s each on 4 vCPUs (AMD EPYC, Intel Xeon).", "a search for forms with more bound waters by a learned potential (OrbMol-v2, with a cheap continuum), with single points by B3LYP-D4 in C-PCM water in PySCF (12 atoms): 36 s on 8 vCPUs (AMD EPYC).", "a search of outer waters by a learned potential (OrbMol-v2, with a cheap continuum), 4 runs (45 to 50 atoms): 752 to 965 s each on 32 vCPUs (AMD EPYC).", "relaxation with outer waters by B3LYP-D4 in C-PCM water, in PySCF, 7 runs (45 to 50 atoms): 679 to 2,167 s each on 16 vCPUs (AMD EPYC).", "a search of outer waters by a learned potential (OrbMol-v2, with a cheap continuum), with a closed-shell stand-in for the centre, 3 runs (45 to 48 atoms): 935 to 1,074 s each on 32 vCPUs (AMD EPYC).", "def2-TZVPD single points in PySCF, in three functionals in SMD water, 4 runs (45 to 50 atoms): 1,210 to 1,523 s each on 16 vCPUs (AMD EPYC, Intel Xeon).", "vibrations with outer waters by B3LYP-D4 in C-PCM water, in PySCF, 5 runs (45 to 50 atoms): 1,166 to 2,789 s each on 32 vCPUs (AMD EPYC).", "vibrations by B3LYP-D4 in C-PCM water, in PySCF, 3 runs (14 atoms): 136 to 263 s each on 16 vCPUs (AMD EPYC, Intel Xeon).", "relaxation by B3LYP-D4 in C-PCM water, in PySCF (2 atoms): 17 s on 4 vCPUs (AMD EPYC)."]}